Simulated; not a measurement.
{"material": "amorphous Si₆₈Mg₂₆B₆ oxynitride with 45% N", "nominal_atomic_percent": {"B": 2.5, "Mg": 10.85, "N": 26.22, "O": 32.04, "Si": 28.38}, "how_its_cells_were_made": "The learned potential PET-MAD-S 1.6 cooled 6 melts of about 101 atoms (starting temperature 3900 to 4300 K) at 110 to 120 K/ps, with its pressure corrected to DFT's, to 45% of their starting temperature, and then to 300 K in a few ps. VASP, in r²SCAN+rVV10 without spin, then relaxed each glass's atoms and volume at 0 K. Springs kept the hot anions from pairing. So fast a quench leaves more disorder than a real glass has, and the composition may really crystallise or unmix.", "caution": "Some of these results are doubtful; see the notes after them.", "cell": "Number 3 of 6. One cell's values scatter about the glass's.", "atoms_in_the_cell": {"B": 3, "Mg": 11, "N": 27, "O": 33, "Si": 29}, "structure": {"method": "A learned potential's quench, last relaxed in r²SCAN+rVV10 by our DFT code.", "cubic_cell_side_angstrom": 10.96, "positions_angstrom": {"B": [[7.88, 2.1, 10.78], [4.86, 7.72, 3.01], [6.61, 5.62, 6.74]], "Mg": [[5.82, 3.83, 1.0], [10.12, 9.31, 5.19], [10.72, 1.65, 6.39], [10.64, 5.89, 7.1], [4.49, 6.38, 9.13], [4.0, 5.46, 4.54], [1.13, 4.29, 4.63], [10.62, 3.28, 1.59], [6.64, 9.04, 9.06], [2.32, 4.52, 0.26], [4.09, 8.87, 10.91]], "N": [[4.78, 8.37, 1.87], [2.48, 1.85, 7.93], [0.08, 10.2, 0.55], [5.96, 4.63, 5.83], [10.74, 2.4, 8.35], [3.04, 0.31, 5.25], [2.19, 8.83, 10.38], [4.03, 4.99, 7.71], [0.23, 7.86, 6.33], [1.18, 4.72, 7.84], [8.31, 10.85, 4.71], [7.9, 2.49, 9.23], [9.47, 8.79, 3.42], [0.38, 7.15, 10.38], [9.66, 6.56, 1.58], [6.24, 0.16, 9.24], [10.62, 10.54, 6.68], [9.14, 2.53, 5.51], [5.0, 7.19, 4.22], [5.37, 4.19, 3.1], [2.29, 6.02, 5.65], [5.81, 2.89, 8.0], [7.48, 5.25, 7.88], [6.68, 1.99, 0.5], [10.77, 9.23, 8.82], [7.11, 0.8, 6.66], [9.33, 1.88, 0.1]], "O": [[2.26, 0.6, 10.66], [10.24, 5.02, 5.47], [6.65, 4.87, 10.14], [2.38, 10.77, 2.37], [1.99, 3.07, 9.94], [2.43, 7.02, 8.3], [5.1, 8.09, 9.53], [3.83, 3.67, 1.1], [2.2, 9.7, 7.3], [9.11, 0.34, 9.01], [0.37, 4.66, 0.5], [8.22, 9.45, 7.38], [2.69, 4.45, 3.4], [4.37, 1.79, 10.14], [0.49, 1.43, 1.52], [9.23, 5.4, 10.05], [3.1, 6.15, 10.58], [2.25, 8.73, 4.8], [9.09, 0.33, 2.25], [3.51, 2.0, 3.13], [5.11, 10.63, 0.68], [7.07, 9.78, 2.37], [0.56, 7.05, 3.7], [6.21, 6.94, 6.68], [7.84, 7.6, 9.56], [10.51, 3.66, 3.41], [6.67, 9.05, 5.35], [6.68, 2.26, 4.4], [4.39, 8.89, 6.31], [1.38, 2.47, 5.6], [4.81, 10.68, 3.35], [3.98, 2.82, 5.89], [8.0, 4.51, 4.0]], "Si": [[10.06, 0.59, 1.03], [2.05, 7.2, 9.93], [5.49, 9.89, 2.11], [2.72, 1.8, 6.2], [9.62, 10.17, 8.02], [6.94, 3.87, 8.78], [9.43, 3.93, 4.61], [9.55, 1.89, 9.3], [7.49, 10.21, 6.08], [10.18, 7.42, 2.82], [8.44, 10.09, 3.16], [2.51, 5.64, 7.33], [6.66, 1.38, 8.19], [4.84, 3.78, 6.89], [7.87, 6.06, 9.46], [5.51, 7.96, 5.61], [1.51, 0.16, 1.04], [0.5, 8.92, 10.37], [1.25, 3.17, 8.41], [0.67, 9.21, 7.33], [3.83, 3.54, 2.71], [3.02, 9.67, 5.9], [2.87, 1.7, 9.61], [6.51, 3.9, 4.29], [3.39, 0.47, 3.54], [7.86, 1.54, 5.24], [10.39, 5.97, 0.2], [1.37, 7.35, 5.13], [5.64, 0.9, 10.64]]}}, "density": {"method": "The volume that VASP's r²SCAN+rVV10 gave after the learned potential's quench.", "known_error": "It was 4% from the measured density (root mean square) in 45 oxide glasses and dense films.", "g_per_cm3": 2.55}, "thermal_conductivity": {"method": "Calculated by the harmonic theory of Allen and Feldman, in r²SCAN+rVV10 without spin, by our plane-wave PAW DFT code. That relaxed the cell's atoms again at its volume, to 0.003 eV/Å, and found its force constants by perturbation theory, at 500 eV and Γ. They were interpolated to 4×4×4 wavevectors, with the long-ranged forces of the Born charges. A mode's diffusivity sums its couplings to the others by the heat flux, and we gave that sum's delta function a Gaussian's standard deviation of 1.5 meV, which is four spacings of the lower half of the modes. The modes have Bose–Einstein statistics, and the structure is frozen at every temperature. Anharmonicity, the long free paths of sound waves, any electrons' heat and a film's interfaces are left out.", "known_error": "It usually reads low, and it failed its check on films. For about 55 bulk oxide glasses at room temperature, it gave a median 0.8 of the measured value, and 0.65 to 1.1 for eight in ten. About a quarter of those were measured as diffusivities, which we multiplied by our own heat capacities. For 19 oxide and nitride films the median was 0.8 too, but that range was 0.5 to 1.6, and it predicted the changes between one laboratory's films no better than assuming none. In–Zn and In–Ga–Zn oxides read 0.45 to 0.75, and no oxide of Hf or Zr could be checked. Other temperatures are nearly unchecked, and the cold values can be much lower still, as Si₃N₄'s was at 100 K.", "at_300_k_w_per_m_k": 0.996, "along_x_y_and_z_at_300_k_w_per_m_k": [1.03, 1.01, 0.94], "by_temperature_w_per_m_k": {"100 K": 0.431, "150 K": 0.645, "200 K": 0.799, "250 K": 0.912, "300 K": 0.996, "400 K": 1.11, "500 K": 1.18, "600 K": 1.22}}, "dielectric_response": {"method": "Perturbation theory in r²SCAN+rVV10 by our DFT code, on a shifted 2×2×2 mesh, with the ions' part from the harmonic modes at Γ. One soft mode can dominate that part in a cell.", "known_error": "These weren't themselves checked against measurements. In 356 oxide cells both constants were a median 2% above those of a method in VASP, whose static constant erred by about 25% against measured oxides. That one was 1.6 to 1.8 times too high for five of nine films with much La or Zr, and only 0.4 to 0.6 of the four highest measured constants, those of Nb₂O₅, SrTa₂O₆, LaLuO₃ and a bismuth borate.", "electronic_dielectric_constant": 2.94, "static_dielectric_constant": 6.46, "mean_born_charges_e": {"B": 1.89, "Mg": 2.01, "N": -2.11, "O": -1.83, "Si": 3.09}}, "notes_on_the_results": {"caution": ["In this cell, as last relaxed in r²SCAN+rVV10 by our DFT code, boron has only two neighbours within 2 Å at 1 of 3 sites. The learned potential's fast quench often leaves such atoms, which a real glass needn't have. In r²SCAN+rVV10, cells with them typically have a harmonic mode at 1,800 to 2,100 cm⁻¹, which cells without them lack."]}, "run_times": ["r²SCAN+rVV10 relaxation, perturbation theory with a field and Allen–Feldman sums in our DFT code (103 atoms): 412 s on 16 vCPUs (AMD EPYC)."]}